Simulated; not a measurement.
{"property": "core-level binding energies and their shifts (XPS)", "surface": "AlN(10-10), with one NH₂ on each top Al and one H on each top N", "species": "What this step leaves on the surface.", "step": "First ligand exchange, on AlN(10-10), with one NH₂ on each top Al and one H on each top N: ZrCp(NMe₂)₃ binds at N–H and loses NMe₂ as HNMe₂", "equation": "N–H* + ZrCp(NMe₂)₃ → N–Zr(C₅H₅)(NMe₂)₂* + HNMe₂", "notation": "A star marks what is bound to the surface. Cp is cyclopentadienyl and NMe₂ is dimethylamido.", "molecules": ["ZrCp(NMe₂)₃, (cyclopentadienyl)tris(dimethylamido)zirconium", "HNMe₂, dimethylamine"], "structure_from": "r²SCAN+rVV10 in our DFT code relaxed it, after a search with a learned potential. In that functional the step's energy is -0.57 eV, where a negative one is downhill. That doesn't show that the step occurs, and the product may have lower forms.", "series": ["Core levels after a step on several surfaces: ZrCp(NMe₂)₃ binds at X–H and loses NMe₂ as HNMe₂, changing the surface", "Core levels after a step on AlN(10-10), with one NH₂ on each top Al and one H on each top N: a precursor of Zr binds at N–H and loses NMe₂ as HNMe₂, changing the rest of the precursor"], "slab": "The slab was cut from the bulk crystal, with 4 bilayers and the same ending on its back. That and the lowest 2 bilayers are held. The best arrangements from annealing with the learned potential PET-MAD-S were at most 0.01 eV lower in DFT. Here its cell has 48 Al, 62 N, 52 H, Zr and 9 C in all, on 0.93 nm², which makes 1.08 of the added species per nm².", "definition": "A binding energy is the energy that takes one electron out of that atom's core shell, with the other electrons relaxed and the nuclei held, as in the main line of an X-ray photoelectron spectrum (XPS). It counts from the clean face's vacuum level, with the substrate's own lines held where they are on the clean face, as spectra are aligned in practice. A measured spectrum counts from the sample's Fermi level, and so lies several eV lower, so it's the distances between the lines here, the substrate's included, that compare with one. A shift is this line less the other, so that a positive one is a higher binding energy. Its initial-state part is the change in the depth of the shell's Kohn–Sham level without a hole, and its final-state part is the rest, which is negative where the hole is better screened. Satellites, multiplets and vibrations are left out.", "method": "Plane-wave PAW DFT in VASP 6.6.1, in r²SCAN, HSE06 and PBEsol, all on that one structure, with a cutoff of 450 eV, real-space projectors, Gaussian smearing of 0.05 eV, the Γ point, and the Coulomb kernel cut off across the vacuum. The PAW files are Al_GW, N_GW, H, Zr_sv and C. Each energy is the difference of two self-consistent total energies, with and without the hole (ΔSCF). The hole is spherical and has no spin, and the rest of the core is frozen. The runs have no spin. The electron leaves the slab. Our own classical correction turns the thin slab, with a hole in every cell, into a thick solid with one hole. It treats the hole as a charge in a layered dielectric (after Komsa and Pasquarello, Phys. Rev. Lett. 110, 095505, 2013), whose permittivity is the slab's own answer to a field in r²SCAN. With a hole the bands' fillings are held, with few or no empty bands, so VASP's warnings of too few bands and of their order are expected. The energy is minimised until a step gains under 3 meV, or for at most 16 steps (twice, if those still gain over 30), in PBEsol from the ground state's orbitals, and then in each other functional from the last one's. That aims at the state which grows out of the ground state, though where the hole pulls an empty level down, electrons can drift into it. Charges are Bader's, from critic2, and count the hole's own. They're only a rough guide to a shift, since a hole makes its atom's basin swell, and the border between two atoms of one element moves easily. So a species' gain of Bader electrons overstates what the hole draws from the slab, most of all where its atom is bonded to the surface. A bond here is a distance within about 0.4 Å of the sum of two covalent radii.", "scale": "The calculation gives only differences, so each functional is made to match one measured line of each element, which no shift depends on: Zr 3d5/2 at 178.8 eV from the Fermi level in zirconium (as given by the X-Ray Data Booklet), with HSE06 made to match r²SCAN on ZrCl4 gas instead; N 1s at 405.52 eV in NH3 gas (as given by Jana and Herbert, 2023); C 1s at 290.84 eV in CH4 gas (as given by Wang and Chong, 2025); Al 2p3/2 at 72.7 eV from the Fermi level in aluminium (as given by Preobrajenski et al., 2021), with HSE06 made to match r²SCAN on AlCl3 gas instead. ", "known_errors": "Our lab check was on OH, water and small molecules on oxides, half of them on TiO₂. r²SCAN missed 14 measured shifts between two lines of one element in one sample by 0.30 eV on average, or 11% of their mean size (HSE06 by 0.31 eV and PBEsol by 0.29 eV), and by 1.1 at most, and had the right sign in 14 of the 14 of 0.2 eV or more. It missed 4 distances between lines of unlike elements by 0.34 eV on average, or 0.16% (HSE06 by 0.26 eV and PBEsol by 0.53 eV), and by 0.5 at most. That met our own marks. It had no case like this one, with such a species on this sort of substrate, so these values' errors may be larger. A transition metal's own line in a compound is less sure: r²SCAN missed 6 measured shifts of Ti, Cr, Fe and Co between gases by 0.45 eV on average, or 18% (HSE06 by 0.30 eV). The scale of Zr and Al is set in a metallic crystal, and carries over to other materials less well. On such scales r²SCAN's binding energies of gases were off from measurements by -0.1 to +0.1 eV for Sn, -1.2 to -0.3 eV for Ti, -1.1 to -0.3 eV for Cr, +0.3 to +0.4 eV for Fe and +0.2 to +0.9 eV for Co (at most 0.3%), and no other element was tested. A distance between such a line and another element's has that error too, and shifts between like compounds should be surer. On the molecules by which we chose the PAW files, r²SCAN's shifts differed on average from those of all-electron PySCF, whose whole core relaxes, by 0.05 eV for Zr (2%; 4 molecules; 0.05 eV in the final-state part alone), 0.04 eV for N (1%; 8 molecules; 0.02 eV in the final-state part alone), 0.05 eV for C (1%; 10 molecules; 0.03 eV in the final-state part alone) and 0.15 eV for Al (6%; 6 molecules; 0.09 eV in the final-state part alone). In tests on a few insulators and semiconductors, a line moved by 0.03 eV on average and 0.16 at most with the holes twice as far apart, at the same coverage (21 holes, in PBEsol); by 0.03 eV on average and 0.10 at most with a thicker slab (9 holes, in PBEsol); by 0.01 eV on average and 0.08 at most with a finer k-mesh (15 holes, in PBEsol); by 0.03 eV on average and 0.13 at most with a cutoff of 600 eV and exact projectors (9 holes, in r²SCAN). Between our thin slabs of one compound, the distance of the substrate's own lines from each other varies by up to about 0.4 eV (0.7 in SrTiO₃). No shift of a surface species from a free molecule was checked against measurements, and such a one also has the error of the face's vacuum level. The lines are for this coverage, and include the field of the species in the other cells. In three PBEsol tests outside metals, a quarter of the coverage moved a line by 0.14 to 0.37 eV, or 14 to 27% of the species' change to the vacuum level. A line also depends on its structure: bonds 0.02 Å shorter moved one molecule's Hf 4f by 0.22 eV.", "substrate": {"about": "Its own lines are of a hole on one atom near the clean slab's middle, which is only 6 Å under its outermost atoms, moved by their initial-state shifts to the mean of that element's atoms there.", "binding_energy_eV": {"Al 2p3/2": {"r²SCAN": 77.44, "HSE06": 77.36, "PBEsol": 77.21}, "N 1s": {"r²SCAN": 400.87, "HSE06": 400.94, "PBEsol": 400.94}}, "electronic_permittivity_in_the_slab's_middle_in_r²SCAN": 4.1, "change_of_the_vacuum_level_from_the_clean_face's_in_r²SCAN_eV": 0.51}, "lines": [{"line": "Zr 3d5/2", "atom": "Zr1", "which_is": "Zr in C9H17N2Zr, bonded to 2 N and 5 C, and to 2 N of the surface", "atoms_like_it_with_itself": 1, "bond_lengths_ang": {"N": [2.11, 2.18], "C": [2.53, 2.55, 2.57, 2.6, 2.62], "surface N": [2.1, 2.53]}, "height_over_the_clean_face's_outermost_heavy_atom_ang": 1.8, "binding_energy_eV": {"r²SCAN": 184.4, "HSE06": 184.32, "PBEsol": 184.06}, "shifts": [{"from": "free ZrCp(NMe2)3's Zr bonded to 3 N and 5 C", "eV": {"r²SCAN": -1.06, "HSE06": -1.07, "PBEsol": -1.13}, "initial-state_part_in_r²SCAN_eV": -0.15, "final-state_part_in_r²SCAN_eV": -0.91}], "in_r²SCAN": {"bader_charge_without_and_with_the_hole_e": [2.33, 2.21], "species'_gain_of_bader_electrons_with_the_hole": 0.34, "correction_for_the_hole's_images_already_included_eV": 4.36}}, {"line": "N 1s", "atom": "N2", "which_is": "N in C9H17N2Zr, bonded to 2 C and Zr", "atoms_like_it_with_itself": 2, "bond_lengths_ang": {"C": [1.45, 1.45], "Zr": [2.18]}, "hydrogen_bonds": ["accepted from N, 2.18 Å from the H"], "height_over_the_clean_face's_outermost_heavy_atom_ang": 2.2, "binding_energy_eV": {"r²SCAN": 401.28, "HSE06": 401.3, "PBEsol": 401.42}, "shifts": [{"from": "the substrate's own line", "eV": {"r²SCAN": 0.41, "HSE06": 0.36, "PBEsol": 0.48}, "initial-state_part_in_r²SCAN_eV": 0.03, "final-state_part_in_r²SCAN_eV": 0.38}, {"from": "free ZrCp(NMe2)3's N bonded to 2 C and Zr (the mean of 3 such atoms, at 402.79 eV in r²SCAN, which lie from 402.59 to 402.92)", "eV": {"r²SCAN": -1.51, "HSE06": -1.51, "PBEsol": -1.57}, "initial-state_part_in_r²SCAN_eV": -0.65, "final-state_part_in_r²SCAN_eV": -0.86}], "in_r²SCAN": {"bader_charge_without_and_with_the_hole_e": [-1.29, -1.21], "species'_gain_of_bader_electrons_with_the_hole": 0.17, "range_of_the_like_atoms'_initial-state_shifts_from_this_one_eV": [0.0, 0.2], "correction_for_the_hole's_images_already_included_eV": 4.37}}, {"line": "C 1s", "atom": "C3", "which_is": "C in C9H17N2Zr, bonded to 3 H and N", "atoms_like_it_with_itself": 4, "bond_lengths_ang": {"H": [1.09, 1.1, 1.1], "N": [1.45]}, "height_over_the_clean_face's_outermost_heavy_atom_ang": 3.9, "binding_energy_eV": {"r²SCAN": 289.43, "HSE06": 289.44, "PBEsol": 289.4}, "shifts": [{"from": "free ZrCp(NMe2)3's C bonded to 3 H and N", "eV": {"r²SCAN": -1.38, "HSE06": -1.37, "PBEsol": -1.4}, "initial-state_part_in_r²SCAN_eV": -0.56, "final-state_part_in_r²SCAN_eV": -0.82}], "in_r²SCAN": {"bader_charge_without_and_with_the_hole_e": [0.43, -0.73], "species'_gain_of_bader_electrons_with_the_hole": 0.14, "range_of_the_like_atoms'_initial-state_shifts_from_this_one_eV": [-0.12, 0.2], "correction_for_the_hole's_images_already_included_eV": 4.59}}, {"line": "C 1s", "atom": "C4", "which_is": "C in C9H17N2Zr, bonded to H, 2 C and Zr", "atoms_like_it_with_itself": 5, "bond_lengths_ang": {"H": [1.08], "C": [1.41, 1.41], "Zr": [2.62]}, "height_over_the_clean_face's_outermost_heavy_atom_ang": 3.5, "binding_energy_eV": {"r²SCAN": 288.48, "HSE06": 288.58, "PBEsol": 288.49}, "shifts": [{"from": "free ZrCp(NMe2)3's C bonded to H, 2 C and Zr", "eV": {"r²SCAN": -1.35, "HSE06": -1.36, "PBEsol": -1.4}, "initial-state_part_in_r²SCAN_eV": -0.5, "final-state_part_in_r²SCAN_eV": -0.85}], "in_r²SCAN": {"bader_charge_without_and_with_the_hole_e": [-0.25, -1.28], "species'_gain_of_bader_electrons_with_the_hole": 0.17, "range_of_the_like_atoms'_initial-state_shifts_from_this_one_eV": [-0.11, 0.1], "correction_for_the_hole's_images_already_included_eV": 4.48}}, {"line": "N 1s", "atom": "N5", "which_is": "surface N bonded to 2 H and Al, and to Zr of the species", "atoms_like_it_with_itself": 1, "bond_lengths_ang": {"H": [1.02, 1.02], "Al": [1.87], "species Zr": [2.53]}, "hydrogen_bonds": ["donated to N, 2.18 Å from the H"], "height_over_the_clean_face's_outermost_heavy_atom_ang": 0.1, "binding_energy_eV": {"r²SCAN": 402.09, "HSE06": 402.13, "PBEsol": 402.03}, "shifts": [{"from": "the substrate's own line", "eV": {"r²SCAN": 1.22, "HSE06": 1.19, "PBEsol": 1.09}, "initial-state_part_in_r²SCAN_eV": 0.51, "final-state_part_in_r²SCAN_eV": 0.71}], "in_r²SCAN": {"bader_charge_without_and_with_the_hole_e": [-1.56, -1.42], "correction_for_the_hole's_images_already_included_eV": 4.18}}, {"line": "N 1s", "atom": "N6", "which_is": "surface N bonded to H and Al, and to Zr of the species", "atoms_like_it_with_itself": 1, "bond_lengths_ang": {"H": [1.02], "Al": [1.81], "species Zr": [2.1]}, "hydrogen_bonds": ["accepted from N, 2.15 Å from the H", "donated to N, 2.30 Å from the H"], "height_over_the_clean_face's_outermost_heavy_atom_ang": 0.0, "binding_energy_eV": {"r²SCAN": 399.8, "HSE06": 399.83, "PBEsol": 399.91}, "shifts": [{"from": "the substrate's own line", "eV": {"r²SCAN": -1.07, "HSE06": -1.11, "PBEsol": -1.03}, "initial-state_part_in_r²SCAN_eV": -1.07, "final-state_part_in_r²SCAN_eV": 0.0}], "in_r²SCAN": {"bader_charge_without_and_with_the_hole_e": [-1.76, -1.45], "correction_for_the_hole's_images_already_included_eV": 4.19}}], "agreement_of_the_functionals": {"shifts_whose_sign_they_agree_on": 7, "shifts_whose_sign_they_disagree_on": 0, "their_mean_span": "0.08 eV, or 7% of the shifts' mean size"}, "clean_face's_top_atoms'_binding_energies_in_r²SCAN_eV": ["N bonded to 2 H and Al, 0.0 Å deep: 401.86", "N bonded to H and 3 Al, 1.8 Å deep: 401.85", "N bonded to 4 Al, 2.7 Å deep: 400.91"], "structure": {"about": "In Å, with z along the outward normal. The atoms with lines are numbered, and the rest of the species and the slab's nearest atoms follow.", "cell_ang": [[10.556, 0.0, 0.0], [-4.685, 8.773, 0.0], [0.0, 0.0, 29.0]], "atoms": ["Zr1 0.00 0.00 0.00", "N2 -0.46 -2.09 0.41", "C3 2.55 0.40 2.07", "C4 -1.87 0.63 1.71", "N5 -1.75 -0.63 -1.72", "N6 0.95 0.46 -1.82", "C -0.14 2.09 1.42", "C -0.65 1.06 2.25", "C -2.12 1.39 0.55", "C -1.05 2.29 0.37", "H 0.79 2.63 1.56", "H -0.18 0.66 3.14", "H -2.51 -0.14 2.12", "H -3.00 1.33 -0.08", "H -0.96 3.02 -0.42", "C 2.93 -0.87 0.14", "N 1.92 -0.11 0.87", "H 3.74 -0.21 -0.22", "H 3.39 -1.64 0.78", "H 2.51 -1.37 -0.72", "H 3.45 1.00 1.83", "H 2.89 -0.42 2.73", "H 1.88 1.03 2.65", "C 0.49 -2.97 1.07", "C -1.78 -2.59 0.72", "H 0.31 -4.02 0.82", "H 0.43 -2.90 2.17", "H 1.52 -2.74 0.79", "H -1.98 -3.58 0.27", "H -1.92 -2.73 1.81", "H -2.57 -1.91 0.40", "H -1.44 -1.57 -1.46", "H -2.64 -0.53 -1.23", "H 1.91 0.70 -1.56", "Al 0.64 1.04 -3.50", "Al -2.08 -0.37 -3.54", "H 2.26 6.36 -1.38", "H 1.85 -1.26 -2.74", "H -4.67 3.77 -1.06", "H -1.96 5.17 -1.06", "H -0.46 3.07 -2.70", "N -1.33 4.94 -1.82", "H -0.39 5.17 -1.50", "H -3.11 3.62 -1.50", "H 0.74 6.81 -1.02", "H -7.46 2.16 -1.03", "H -0.72 -2.86 -2.65", "H -3.20 1.64 -2.70", "H -5.95 0.18 -2.70", "N -6.81 2.07 -1.80", "H -5.87 2.21 -1.45", "N -4.06 3.48 -1.82", "N 1.34 6.47 -1.77", "N -3.00 1.28 -3.64", "N 2.08 -1.66 -3.66"]}, "run_times": ["the ground state of a slab in VASP, in PBEsol and then r²SCAN and then HSE06, with its answer to a field (172 atoms): 843 s on 16 vCPUs (AMD EPYC).", "a core hole of a slab in VASP, in PBEsol and then r²SCAN and then HSE06, 6 runs (172 atoms): 567 to 908 s each on 16 vCPUs (AMD EPYC, Intel Xeon)."]}